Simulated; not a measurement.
{"formula": "Rb5Co2O4", "space_group": "P-1", "property": "relaxed structure and formation energy", "method": {"name": "r²SCAN", "program": "dft", "known_error": "On oxides and halides in our tests, it missed measured formation enthalpies by 0.07 eV per atom and volumes by 1% on average. Its competing phases and elements may have used any of our builds. Put on one zero, their energies agreed within 0.13 meV per atom in nine of ten, but about one magnetic run in fifty ended in another state."}, "notes": ["A learned potential took the relaxation's first steps, and DFT finished it. No distortion of lower symmetry was looked for, except any that an order of spins or orbitals brings, so the crystal may be unstable against one.", "The hull is built from a list of measured and predicted phases of these elements, in the same method. Most of those were relaxed by a learned potential and then loosely by DFT, which in a few left the potential's cell as it was.", "In our tests the cohesive energies of 22 transition metals missed by 0.4 eV per atom on average, and a compound carries its elements' errors in proportion.", "A label such as Rb1 counts that element's sites, in the structure's order.", "The formation energy is relative to bcc Rb, ferromagnetic fcc Co (lower in r²SCAN than its usual form) and O₂ molecules.", "Our list of phases has no other structure of this formula, so none was compared.", "r²SCAN can choose the wrong magnetic order, or give one to a crystal that really has none.", "r²SCAN puts the magnetic metals Cr, Fe and Co too low in energy beside many of their compounds, so this crystal's energy above the hull may be too high."], "caution": "Some of these results are doubtful; see the notes after them.", "values": {"formation_energy_eV_per_atom": -1.237, "energy_above_hull_meV_per_atom": 4, "cohesive_energy_eV_per_atom": 3.47, "band_gap_eV": 0.8, "gap_is_direct": true, "least_direct_gap_eV": 0.8, "density_g_per_cm3": 4.01, "volume_Å3_per_atom": 22.91, "magnetic_order": "antiferromagnetic", "kind_of_order_is_decided_in_this_method": true, "net_moment_μB_per_formula_unit": 0.0, "dimensions_of_bonding": 3, "is_polar": false, "nearest_neighbours_Å": {"Co–O": 1.75, "Rb–O": 2.82}, "neighbours": {"Rb1 and Rb2": "4 O at 2.85 to 2.92 Å [RbO₄ tetrahedron, angles 96 to 121°]", "Rb3": "5 O (4 at 2.82 to 2.95 and 1 at 3.48 Å) and 2 Co at 3.33 and 3.47 Å [1 more O at 4.15 Å]", "Rb4": "4 O (3 at 2.82 to 2.85 and 1 at 3.61 Å), 2 Co at 3.39 and 3.55 Å and 5 Rb at 3.55 to 3.72 Å [1 more Co at 3.66 Å]", "Rb5": "4 O (3 at 2.84 to 2.95 and 1 at 3.39 Å) [RbO₄, with angles of 92 to 124°]", "Co1": "2 O at 1.76 Å (176° apart)", "Co2": "3 O (1 at 1.75, 1 at 1.82 and 1 at 1.98 Å) [CoO₃, flat, with angles of 95, 116 and 148°]", "O1": "1 Co at 1.76 Å and 7 Rb (4 at 2.82 to 2.95 and 3 at 3.39 to 3.61 Å)", "O2 and O3": "1 Co at 1.75 to 1.76 Å and 5 Rb at 2.82 to 2.94 Å", "O4": "2 Co at 1.82 and 1.98 Å (85° apart) and 4 Rb at 2.85 to 2.95 Å"}, "shortest_distances_of_other_pairs_Å": {"Co–Co": 2.56}, "lowest_mixture_of_other_formulas": [{"formula": "Rb3CoO2", "space_group": "Pnma", "share_of_atoms": 0.545, "formation_energy_eV_per_atom": -1.164, "structure_is_from": "the Materials Project"}, {"formula": "Rb3CoO3", "space_group": "Cmcm", "share_of_atoms": 0.424, "formation_energy_eV_per_atom": -1.429, "structure_is_from": "Alexandria"}, {"formula": "Co", "share_of_atoms": 0.03}], "energy_above_that_mixture_meV_per_atom": 4}, "structure": {"cell": {"a": 6.932, "b": 9.193, "c": 9.569, "alpha": 62.03, "beta": 90, "gamma": 71.86}, "sites": [["Rb", "2i", 0.0989, 0.1692, 0.2215], ["Rb", "2i", 0.0985, 0.5607, 0.2223], ["Rb", "2i", 0.2664, 0.9513, 0.9762], ["Rb", "2i", 0.384, 0.3559, 0.6362], ["Rb", "2i", 0.3765, 0.8342, 0.6146], ["Co", "2i", 0.0171, 0.2078, 0.5791], ["Co", "2i", 0.39, 0.4248, 0.971], ["O", "2i", 0.1838, 0.8027, 0.3082], ["O", "2i", 0.2312, 0.2076, 0.4808], ["O", "2i", 0.3167, 0.2663, 0.9558], ["O", "2i", 0.3143, 0.6441, 0.9489]], "relaxed_in": "r²SCAN", "before_relaxation": {"source": "a calculated one from the Materials Project", "space_group": "P-1", "cell": {"a": 6.972, "b": 9.228, "c": 9.566, "alpha": 61.57, "beta": 89.74, "gamma": 71.28}, "sites": [["Rb", "2i", 0.0949, 0.17, 0.221], ["Rb", "2i", 0.1017, 0.5619, 0.2216], ["Rb", "2i", 0.2668, 0.951, 0.9771], ["Rb", "2i", 0.3793, 0.3574, 0.6334], ["Rb", "2i", 0.3786, 0.8338, 0.6143], ["Co", "2i", 0.0144, 0.2089, 0.5769], ["Co", "2i", 0.3904, 0.4195, 0.9703], ["O", "2i", 0.1894, 0.7984, 0.3134], ["O", "2i", 0.2298, 0.2071, 0.48], ["O", "2i", 0.3095, 0.2647, 0.9552], ["O", "2i", 0.322, 0.6408, 0.9521]]}}, "notes_on_the_results": {"notes": ["Through its 2 O, Co1 shares no corner. Through its 3 O, Co2 shares an edge with 1 Co. That count leaves out Rb.", "The band gap is direct, at the zone-boundary point k = (0, 0.5, 0). The valence bands are as high at the zone-boundary point k = (0, 0, 0.5), to within 0.01 eV. Here k is in the reciprocal axes of the conventional cell.", "Without a U, the gap in r²SCAN of a compound with moments on an open d shell can be several times too narrow."]}, "run_times": {"relaxation_and_ground_state": ["The learned potential PET-OMat, first guess at the structure, which DFT may not use (22 atoms): 10 s on 4 vCPUs (Intel Xeon).", "r²SCAN single point, 51 runs: from 9 s (22 atoms, 45 k-points, light settings) to 2.3 min (22 atoms, 96 k-points, spin-polarised) on 16 vCPUs, summing to 38 min.", "r²SCAN relaxation, 5 runs (spin-polarised): from 51 s (22 atoms, 80 k-points, 2 steps) to 2.1 min (22 atoms, 45 k-points, 7 steps) on 16 vCPUs (AMD EPYC), summing to 6.7 min.", "r²SCAN single point with band energies, 2 runs (22 atoms, 96 k-points, spin-polarised): 2.8 min (bands at 70 k-points) and 3.4 min (bands at 155 k-points) on 16 vCPUs (AMD EPYC).", "Together these used 14 vCPU-hours."]}}